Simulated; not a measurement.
{"formula": "CaAg2ZnGa", "space_group": "Imm2", "property": "electric field gradients and quadrupole couplings", "method": {"name": "r²SCAN", "program": "dft", "known_error": "In our tests on 74 crystals, 83 quadrupole couplings of various elements lay typically 10% from the measured ones, and within 25% four times in five, though small ones can be far off."}, "notes": ["The gradients are for atoms at rest. Vzz is the tensor's principal value of largest size. A coupling is the size of eQVzz/h, for the isotope's tabulated quadrupole moment Q (Stone, IAEA, INDC(NDS)-0833, 2021). A site's number counts its element's sites in the structure's order."], "caution": "Some of these results are doubtful; see the notes after them.", "structure": {"cell": {"a": 4.018, "b": 4.39, "c": 11.561}, "sites": [["Ca", "2a", 0, 0, 0], ["Ag", "2a", 0, 0, 0.3922], ["Ag", "2b", 0, 0.5, 0.7292], ["Zn", "2a", 0, 0, 0.6116], ["Ga", "2b", 0, 0.5, 0.254]], "relaxed_in": "r²SCAN", "starting_structure": "a calculated one from the Alexandria database"}, "values": {"sites": {"Ca": {"Vzz_1e21_V_per_m2": 1.15, "asymmetry": 0.92, "isotope": "43Ca", "quadrupole_coupling_size_MHz": 1.13, "highest_NQR_line_MHz": 0.22}, "Ag1": {"Vzz_1e21_V_per_m2": 7.93, "asymmetry": 0.54}, "Ag2": {"Vzz_1e21_V_per_m2": -3.59, "asymmetry": 0.43}, "Zn": {"Vzz_1e21_V_per_m2": 2.46, "asymmetry": 0.98, "isotope": "67Zn", "quadrupole_coupling_size_MHz": 7.26, "highest_NQR_line_MHz": 1.93}, "Ga": {"Vzz_1e21_V_per_m2": -3.37, "asymmetry": 0.69, "Vzz_axis": "along c", "isotope": "69Ga", "quadrupole_coupling_size_MHz": 14.0, "highest_NQR_line_MHz": 7.51}}}, "ground_state": {"method": "r²SCAN", "program": "dft", "energy_above_hull_meV_per_atom": 97, "magnetic_order": "none"}, "notes_on_the_results": {"notes": ["By Löwdin's projections, Ga's p orbital along the axis of Vzz holds 1.04 electrons, and the two across it 0.91 each on average. These counts move charge from anions to cations, so they compare only between sites with like neighbours, and to about 0.03 electron. In our tests an imbalance of under 0.2 electron followed the gradient poorly.", "At Ca, Ag1, Ag2 and Zn, a coarser mesh of k-points may change the gradient by up to a quarter, or by 0.04 × 10²¹ V/m² where it is small.", "Where the asymmetry is near 1, Vzz's sign and axis say little."]}, "run_times": {"this_property": ["r²SCAN single point with electric field gradients (5 atoms, 3,840 k-points): 31 s on 16 vCPUs (Intel Xeon).", "r²SCAN single point with electric field gradients (5 atoms, 1,920 k-points): 78 s on 4 vCPUs (Intel Xeon).", "r²SCAN single point (5 atoms, 972 k-points): 52 s on 4 vCPUs (Intel Xeon).", "Together these used 17 vCPU-minutes."]}}